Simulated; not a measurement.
{"series": "Sn on Zr's site in different crystals", "what_changes": "the host, in order of its band gap", "about": "These values are gathered from the members' own records, and the series may have further members that aren't given here. A pair of members is compared in the methods that have both. The methods disagree on it if two put it in opposite orders, each by more than any stated margin, and it's otherwise too close to tell if one is within that margin. Signs are counted likewise. A percentage is null where the mean size is within the margin. Agreement between methods doesn't show that they're right.", "quantities": [{"quantity": "the acceptor level, at which it turns negative, in eV above the valence-band top", "methods_and_checks": ["Each member is one guest atom in a supercell at one k-point, corrected for the cell's size, and usually by a larger cell in r²SCAN, which in narrow gaps has four. With VASP its structures were searched for in PBEsol and relaxed in r²SCAN, with rVV10 where that is named. The hybrids HSE06 and DD-RSH-CAM, in our DFT code, start mainly from those and from each other's, and r²SCAN's levels are set against HSE06's band edges, so the three aren't independent. Spin–orbit coupling is left out. Where an element has several sites, members may be on different ones. A value that isn't settled is left out, and the members' own records have further doubts. On 104 measured levels r²SCAN was 14% of the gap off on average, which passed our mark. It missed on 3d metals on a site and in Ge. On 105 measured levels HSE06 was 13% of the gap off on average, which passed our mark. It missed on 3d metals on a site, on interstitials and in Ge. On 98 measured levels DD-RSH-CAM was 16% of the gap off on average, which passed our mark. It missed on 3d metals on a site, on interstitials, in Ge, on single acceptors, on interstitial hydrogen and on 3d metals. The tests of the method as it's run here weren't blind: the calculation, and our rules for which values count, were refined after results on those cases had been seen, though nothing was fitted to them. In earlier blind tests against measurement, all three passed our mark on hydrogen and missed it on single donors, and r²SCAN passed it on 3d metals and missed it on single acceptors. A level in the gap is never negative, so the tally of signs says nothing here."], "members": [{"member": "ZrO2 (P2_1/c)", "note": "It is (0/−2) in each method.", "r²SCAN": 4.39, "HSE06": 4.38, "DD-RSH-CAM": 5.06}, {"member": "ZrO2 (Pca2_1)", "note": "It is (0/−2) in each method.", "r²SCAN": 4.35, "HSE06": 4.33, "DD-RSH-CAM": 4.99}, {"member": "ZrO2 (P4_2/nmc)", "note": "It is (0/−2) in each method.", "r²SCAN": 4.49, "HSE06": 4.41, "DD-RSH-CAM": 5.03}, {"member": "ZrSiO4 (I4_1/amd)", "note": "It is (0/−2) in r²SCAN and DD-RSH-CAM. It isn't settled in HSE06.", "r²SCAN": 5.05, "DD-RSH-CAM": 5.88}], "agreement": {"margin": 0.05, "all methods": {"on_each_member's_sign": {"agree": 4, "disagree": 0}, "on_each_pair's_order": {"agree": 3, "disagree": 0, "too_close_to_tell": 3}}, "DD-RSH-CAM against r²SCAN": {"on_each_member's_sign": {"agree": 4, "disagree": 0}, "on_each_pair's_order": {"agree": 3, "disagree": 0, "too_close_to_tell": 3}, "mean_difference": 0.67, "mean_absolute_difference_as_percent_of_the_mean_size": 14.7, "mean_absolute_difference_in_changes_between_members_as_percent_of_their_mean_size": 40.9}, "HSE06 against r²SCAN": {"on_each_member's_sign": {"agree": 3, "disagree": 0}, "on_each_pair's_order": {"agree": 1, "disagree": 0, "too_close_to_tell": 2}, "mean_difference": -0.0367, "mean_absolute_difference_as_percent_of_the_mean_size": 0.8, "mean_absolute_difference_in_changes_between_members_as_percent_of_their_mean_size": 50.0}}}, {"quantity": "formation energy from the elements at 0 K, with the Fermi level in mid-gap, in eV", "methods_and_checks": ["The guest comes from its element at 0 K, and any atom that it replaces returns to its own, so no compound limits their chemical potentials. The Fermi level is in the middle of HSE06's gap, and each method has its own lowest charge there. The elements have r²SCAN's structures and magnetic orders in each method, but for weak moments and moves worth under 0.05 eV, and any change that r²SCAN found in a larger supercell is added in each. Unless it's noted otherwise, the r²SCAN and rev-vdW-DF2 values are VASP's, shifted by our DFT code's difference from it on single points in r²SCAN. The HSE06 value comes from the same code and supercells as its levels, with no dispersion forces. The rev-vdW-DF2 value comes from single points in VASP on r²SCAN's structures and spins, at each charge within 0.5 eV of the lowest in r²SCAN. HSE06's and rev-vdW-DF2's formation energies haven't been checked against measurements."], "members": [{"member": "ZrO2 (P2_1/c)", "note": "HSE06's value rests on elemental Zr, and a hybrid is poorly suited to a metal with partly filled d bands.", "r²SCAN": 6.19, "HSE06": 6.34, "rev-vdW-DF2": 5.99}, {"member": "ZrO2 (Pca2_1)", "note": "HSE06's value rests on elemental Zr, and a hybrid is poorly suited to a metal with partly filled d bands.", "r²SCAN": 6.11, "HSE06": 6.24, "rev-vdW-DF2": 5.92}, {"member": "ZrO2 (P4_2/nmc)", "note": "HSE06's value rests on elemental Zr, and a hybrid is poorly suited to a metal with partly filled d bands.", "r²SCAN": 6.11, "HSE06": 6.22, "rev-vdW-DF2": 5.89}, {"member": "ZrSiO4 (I4_1/amd)", "r²SCAN": 6.71, "rev-vdW-DF2": 6.51}], "agreement": {"margin": 0.1, "all methods": {"on_each_member's_sign": {"agree": 4, "disagree": 0}, "on_each_pair's_order": {"agree": 3, "disagree": 0, "too_close_to_tell": 3}}, "rev-vdW-DF2 against r²SCAN": {"on_each_member's_sign": {"agree": 4, "disagree": 0}, "on_each_pair's_order": {"agree": 3, "disagree": 0, "too_close_to_tell": 3}, "mean_difference": -0.203, "mean_absolute_difference_as_percent_of_the_mean_size": 3.2, "mean_absolute_difference_in_changes_between_members_as_percent_of_their_mean_size": 4.8}, "HSE06 against r²SCAN": {"on_each_member's_sign": {"agree": 3, "disagree": 0}, "on_each_pair's_order": {"agree": 0, "disagree": 0, "too_close_to_tell": 3}, "mean_difference": 0.13, "mean_absolute_difference_as_percent_of_the_mean_size": 2.1, "mean_absolute_difference_in_changes_between_members_as_percent_of_their_mean_size": null}}}]}